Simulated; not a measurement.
{"formula": "KZn4(BO3)3", "space_group": "P2/c", "property": "electric field gradients and quadrupole couplings", "method": {"name": "r²SCAN", "program": "dft", "known_error": "In our tests on 74 crystals, 83 quadrupole couplings of various elements lay typically 10% from the measured ones, and within 25% four times in five, though small ones can be far off."}, "notes": ["The gradients are for atoms at rest. Vzz is the tensor's principal value of largest size. A coupling is the size of eQVzz/h, for the isotope's tabulated quadrupole moment Q (Stone, IAEA, INDC(NDS)-0833, 2021). A site's number counts its element's sites in the structure's order.", "The remaining notes are on the crystal's structure and ground state.", "The gap in r²SCAN is typically 20 to 30% too narrow, by our tests."], "caution": "Some of these results are doubtful; see the notes after them.", "values": {"sites": {"K": {"Vzz_1e21_V_per_m2": 3.1, "asymmetry": 0.36, "isotope": "39K", "quadrupole_coupling_size_MHz": 4.52, "highest_NQR_line_MHz": 2.31}, "Zn1": {"Vzz_1e21_V_per_m2": -4.08, "asymmetry": 0.77, "isotope": "67Zn", "quadrupole_coupling_size_MHz": 12.0, "highest_NQR_line_MHz": 3.31}, "Zn2": {"Vzz_1e21_V_per_m2": -2.87, "asymmetry": 0.29, "isotope": "67Zn", "quadrupole_coupling_size_MHz": 8.48, "highest_NQR_line_MHz": 2.5}, "B1": {"Vzz_1e21_V_per_m2": 2.56, "asymmetry": 0.06, "Vzz_axis": "at 90° to its shortest bond (to O)", "isotope": "11B", "quadrupole_coupling_size_MHz": 2.52, "highest_NQR_line_MHz": 1.26}, "B2": {"Vzz_1e21_V_per_m2": 2.73, "asymmetry": 0.31, "Vzz_axis": "at 88° to its shortest bond (to O)", "isotope": "11B", "quadrupole_coupling_size_MHz": 2.68, "highest_NQR_line_MHz": 1.36}, "O1": {"Vzz_1e21_V_per_m2": -6.36, "asymmetry": 0.91, "isotope": "17O", "quadrupole_coupling_size_MHz": 3.93, "highest_NQR_line_MHz": 1.06}, "O2": {"Vzz_1e21_V_per_m2": -7.99, "asymmetry": 0.71, "isotope": "17O", "quadrupole_coupling_size_MHz": 4.95, "highest_NQR_line_MHz": 1.37}, "O3": {"Vzz_1e21_V_per_m2": -8.81, "asymmetry": 0.27, "isotope": "17O", "quadrupole_coupling_size_MHz": 5.45, "highest_NQR_line_MHz": 1.61}, "O4": {"Vzz_1e21_V_per_m2": 5.22, "asymmetry": 0.66, "isotope": "17O", "quadrupole_coupling_size_MHz": 3.23, "highest_NQR_line_MHz": 0.903}, "O5": {"Vzz_1e21_V_per_m2": 5.87, "asymmetry": 0.84, "isotope": "17O", "quadrupole_coupling_size_MHz": 3.64, "highest_NQR_line_MHz": 0.988}}}, "structure": {"cell": {"a": 6.891, "b": 4.99, "c": 12.508, "beta": 92.81}, "sites": [["K", "2e", 0, 0.2012, 0.25], ["Zn", "4g", 0.208, 0.337, 0.5601], ["Zn", "4g", 0.4881, 0.1515, 0.1231], ["B", "2f", 0.5, 0.6557, 0.25], ["B", "4g", 0.1868, 0.1507, 0.9502], ["O", "2f", 0.5, 0.3793, 0.25], ["O", "4g", 0.039, 0.2497, 0.8882], ["O", "4g", 0.2576, 0.1091, 0.4337], ["O", "4g", 0.2742, 0.2943, 0.0347], ["O", "4g", 0.4072, 0.2066, 0.6674]], "relaxed_in": "r²SCAN", "starting_structure": "a measured one from the Crystallography Open Database"}, "ground_state": {"method": "r²SCAN", "program": "dft", "energy_above_hull_meV_per_atom": 14, "magnetic_order": "none"}, "notes_on_the_results": {"notes": ["By Löwdin's projections, B1's p orbital along the axis of Vzz holds 0.55 electrons, and the two across it 0.63 each on average; B2's p orbital along the axis of Vzz holds 0.55 electrons, and the two across it 0.64 each on average. These counts move charge from anions to cations, so they compare only between sites with like neighbours, and to about 0.03 electron. In our tests an imbalance of under 0.2 electron followed the gradient poorly.", "Where the asymmetry is near 1, Vzz's sign and axis say little."]}, "run_times": {"this_property": ["r²SCAN single point with electric field gradients (34 atoms, 96 k-points): 20 s on 16 vCPUs (AMD EPYC).", "r²SCAN single point (34 atoms, 96 k-points): 29 s on 16 vCPUs (AMD EPYC).", "Together these used 13 vCPU-minutes."]}}